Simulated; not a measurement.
{"formula": "Rb3CeAc2Se6", "space_group": "C2/m", "property": "band gap", "method": {"name": "HSE06, without phonons or spin–orbit coupling", "program": "dft", "known_error": "We have no test on such magnets, and in our tests on 44 magnetic insulators of 3d metals HSE06 missed the measured gap by 0.7 eV on average."}, "notes": ["The least direct gap is taken within one spin.", "Spin–orbit coupling, which is left out, splits a partly filled f shell, and may change this gap markedly.", "Coordinates of k are in the reciprocal axes of the conventional cell.", "The remaining notes are on the crystal's structure and ground state.", "r²SCAN leaves the 4f electron of trivalent Ce at the Fermi level, which can make an insulator a metal. A partly filled 4f shell has several states in r²SCAN, and a calculation can end in one that is up to 0.1 eV per atom above the lowest.", "r²SCAN+rVV10 can choose the wrong magnetic order, or give one to a crystal that really has none."], "caution": "The crystal's structure or ground state is in some doubt; see the notes after the results.", "structure": {"cell": {"a": 7.825, "b": 13.555, "c": 8.316, "beta": 108.32}, "sites": [["Rb", "2a", 0, 0, 0], ["Rb", "4g", 0, 0.3321, 0], ["Ce", "2d", 0, 0.5, 0.5], ["Ac", "4h", 0, 0.1666, 0.5], ["Se", "4i", 0.2461, 0, 0.7082], ["Se", "8j", 0.2313, 0.3382, 0.7083]], "relaxed_in": "r²SCAN+rVV10", "starting_structure": "a calculated one from the Alexandria database"}, "values": {"band_gap_eV": 3.17, "gap_type": "between opposite spins", "valence_top_at": "Γ", "conduction_bottom_at": "zone-boundary point k = (0, 1, 0)", "least_direct_gap_eV": 3.34, "least_direct_gap_at": "zone-boundary point k = (0.5, 0.5, −0.5)", "band_gap_with_spin_orbit_eV": null}, "ground_state": {"method": "r²SCAN+rVV10", "program": "dft", "energy_above_hull_meV_per_atom": 3, "band_gap_eV": 1.09, "band_gap_with_spin_orbit_eV": 1.03, "magnetic_order": "ferromagnetic", "kind_of_order_is_decided_in_this_method": false}, "notes_on_the_results": {"notes": ["The valence top is in the minority spin, and the conduction bottom in the other.", "HSE06 with spin–orbit coupling isn't set up here for magnets. The change that the coupling makes in r²SCAN+rVV10 would leave a gap of 3.11 eV, but what it does to this partly filled shell there needn't hold in HSE06.", "The remaining notes are on the crystal's structure and ground state.", "The magnetic order is undecided, since the lowest states are too close to rank with confidence. The spins lie 7.8 Å or more apart and hardly couple, so they would be paramagnetic at all but the lowest temperatures."]}, "run_times": {"this_property": ["HSE06 single point with band energies (12 atoms, 18 k-points, bands at 5 k-points, spin-polarised): 6.9 min on 32 vCPUs (Intel Xeon)."]}}